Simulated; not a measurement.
{"formula": "CoNiSb4", "space_group": "P2/m", "property": "plasma frequency and Fermi velocity", "method": {"name": "r²SCAN", "program": "The DFT code and BoltzTraP2 26.3.1", "known_error": "In our tests on 28 metals, its plasma frequencies missed the measured ones by 13% in the median and were mostly too high, most of all in the magnets Fe and FeSn, at 1.7 and 2.6 times the measured."}, "notes": ["BoltzTraP2 interpolated the bands from 1220 irreducible k-points. The sums over the Fermi surface are at 300 K, without spin–orbit coupling. The plasma frequency is Drude's, unscreened. All electrons are taken to have one mean free path λ, which isn't calculated. Correlations that make electrons heavier are left out.", "The remaining notes are on the crystal's structure and ground state.", "r²SCAN puts the magnetic metals Cr, Fe and Co too low in energy beside many of their compounds, so one that has been made can seem unstable, most of all where that element is among its competing phases."], "values": {"plasma_frequency_eV": 3.95, "rms_fermi_velocity_1e5_m_per_s": 6.96, "resistivity_times_mean_free_path_1e-16_ohm_m2": 22.6, "lowest_plasma_frequency_eV": 2.92, "highest_plasma_frequency_eV": 4.88, "resistivity_times_mean_free_path_along_best_axis_1e-16_ohm_m2": 15.1, "resistivity_times_mean_free_path_along_worst_axis_1e-16_ohm_m2": 40.3}, "structure": {"cell": {"a": 5.288, "b": 3.71, "c": 6.323, "beta": 89.87}, "sites": [["Co", "1a", 0, 0, 0], ["Ni", "1h", 0.5, 0.5, 0.5], ["Sb", "2m", 0.2098, 0, 0.6444], ["Sb", "2n", 0.284, 0.5, 0.1377]], "relaxed_in": "r²SCAN", "starting_structure": "a calculated one from the Open Quantum Materials Database"}, "ground_state": {"method": "r²SCAN", "program": "dft", "energy_above_hull_meV_per_atom": 33, "magnetic_order": "none"}, "notes_on_the_results": {"notes": ["The plasma frequency is 4.88 eV along b, 3.82 at 7° from the normal to the bc plane and 2.92 at 7° from c, with a root mean square of 3.95. On their own k-mesh, these sums have 0.25 states per eV and atom at the Fermi level.", "The resistivity times λ is 15.1 × 10⁻¹⁶ Ω m² along b, 24.2 at 8° from the normal to the bc plane and 40.3 at 8° from c, with a harmonic mean of 22.6."]}, "run_times": {"this_property": ["r²SCAN single point with band energies (6 atoms, 360 k-points, bands at 171 k-points): 21 s on 4 vCPUs (AMD EPYC).", "r²SCAN single point with band energies, 4 runs (6 atoms, 360 k-points): from 9 s (bands at 320 k-points) to 20 s (bands at 1,220 k-points) on 16 vCPUs (AMD EPYC), summing to 49 s.", "BoltzTraP2, band interpolation and Boltzmann transport, 3 runs (6 atoms, 6 bands): from 7 s (171 irreducible k-points) to 10 s (1,220 irreducible k-points) on 4 vCPUs (AMD EPYC), summing to 24 s.", "Together these used 16 vCPU-minutes."]}}